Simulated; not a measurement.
{"formula": "C16H8In2O10", "space_group": "I4_122", "property": "spin–orbit splittings at the band edges", "method": {"name": "r²SCAN with spin–orbit coupling", "program": "dft", "known_error": "In our tests on 11 semiconductors with no atom heavier than tellurium, r²SCAN's split-off energies were typically 5% under the measured ones (in Carrier and Wei, arXiv:cond-mat/0403409), while its gaps are usually too narrow, and its spin splittings have had only one test against measurement (Sakano et al., arXiv:1205.3005)."}, "notes": ["The bands, and so the gap, were made self-consistent with spin–orbit coupling, with no atom moved.", "Coordinates of k are in the reciprocal axes of the conventional cell.", "The remaining notes are on the crystal's structure and ground state.", "The gap in r²SCAN+rVV10 is typically 20 to 30% too narrow, by our tests."], "values": {"r²SCAN_gap_without_the_coupling_eV": 3.69, "r²SCAN_gap_with_the_coupling_eV": 3.69, "valence_top_at": "near k = (0.17, 0, 0.5)", "conduction_bottom_at": "near k = (0.08, 0, 0.75)", "valence_spin_splitting_meV": 0, "conduction_spin_splitting_meV": 3}, "structure": {"cell": {"a": 15.53, "c": 12.377}, "sites": [["In", "8e", 0.1857, 0.8143, 0], ["H", "8c", 0, 0, 0.1257], ["H", "8f", 0.6864, 0.25, 0.125], ["H", "16g", 0.0641, 0.6228, 0.8261], ["C", "8c", 0, 0, 0.213], ["C", "8c", 0, 0, 0.4403], ["C", "16g", 0.0368, 0.5678, 0.8678], ["C", "16g", 0.0388, 0.5668, 0.9803], ["C", "16g", 0.0842, 0.6368, 0.0403], ["O", "8f", 0.7482, 0.25, 0.125], ["O", "16g", 0.095, 0.7074, 0.992], ["O", "16g", 0.1091, 0.6181, 0.1347]], "relaxed_in": "r²SCAN+rVV10", "starting_structure": "a measured one from the Crystallography Open Database"}, "ground_state": {"method": "r²SCAN+rVV10", "program": "dft", "energy_above_hull_meV_per_atom": 179, "magnetic_order": "none"}, "notes_on_the_results": {"notes": ["Without the coupling, neither edge is a threefold level that lies clear of the other bands, so no split-off energy is given.", "Spins at the valence edge: the band's two branches lie within 1 meV of each other. The edge lies 0.135 Å⁻¹ from the zone-boundary point k = (0.5, 0, 0.5), where time reversal makes them meet, and 2.2 meV higher than the band there. That is more than the splitting, so the edge has been moved by something else, and no linear coefficient describes it.", "Spins at the conduction edge: the band's two branches lie 2.8 meV apart. The edge lies 0.131 Å⁻¹ from the zone-boundary point k = (1, 0, 0), where time reversal makes them meet, and 11 meV lower than the band there. That is more than the splitting, so the edge has been moved by something else, and no linear coefficient describes it."]}, "run_times": {"this_property": ["r²SCAN single point, 2 runs (72 atoms): 9 s (2×2×2 k-mesh) and 19 s (3×3×3 k-mesh) on 16 vCPUs (AMD EPYC).", "r²SCAN single point with band energies, 3 runs (72 atoms, 2×2×2 k-mesh): from 30 s (bands at 19 k-points) to 47 s (bands at 30 k-points) on 16 vCPUs (AMD EPYC), summing to 1.9 min.", "r²SCAN+SOC single point with band energies (72 atoms, 2×2×2 k-mesh, with a search for the band edges over many further k-points): 4.8 min on 16 vCPUs (AMD EPYC).", "Together these used 1.9 vCPU-hours."]}}